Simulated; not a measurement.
{"formula": "Au2SeCl6", "space_group": "C2/c", "property": "Bader charges", "method": {"name": "r²SCAN+rVV10, with Bader's analysis of the density", "program": "our DFT code", "known_error": "In our tests on over 100 crystals, our DFT code's and VASP's mean charges of an element differed by 0.01 e in the median, and by about 0.3 e at most, in perchlorates, where our DFT code's match a calculation with all the electrons."}, "notes": ["Sites are numbered by element in the order of the structure's list, and are given only where an element's atoms differ by 0.05 e or more.", "A Bader charge is not an oxidation state: in a salt it's usually smaller, and in an alloy it also counts how the atoms share the space.", "Our own script averages the atoms' charges, and gives any maximum of the density on a bond between two like atoms of a non-metal or metalloid to those atoms.", "The values leave out spin–orbit coupling.", "The remaining notes are on the crystal's structure and ground state.", "In our tests on compounds of Rh, Ir, Pd, Pt or Au with oxygen or a halogen, the gap in r²SCAN+rVV10 was typically 30 to 50% narrower than HSE06's, which may itself be too wide.", "With spin–orbit coupling a gap in r²SCAN+rVV10 is usually too narrow, so it needn't be nearer the real one than the gap without."], "caution": "The crystal's structure or ground state is in some doubt; see the notes after the results.", "structure": {"cell": {"a": 12.539, "b": 12.469, "c": 6.035, "beta": 98.03}, "sites": [["Au", "8f", 0.119, 0.0012, 0.3691], ["Se", "4e", 0, 0.4051, 0.25], ["Cl", "8f", 0.1051, 0.2888, 0.1176], ["Cl", "8f", 0.1199, 0.4259, 0.5998], ["Cl", "8f", 0.1274, 0.1411, 0.6243]], "relaxed_in": "r²SCAN+rVV10", "starting_structure": "a calculated one from the Alexandria database"}, "values": {"mean_charges_e": {"Au": 0.35, "Se": 1.31, "Cl": -0.33}, "charges_of_unlike_sites_e": {"Cl1": -0.27, "Cl2": -0.39, "Cl3": -0.34}, "mean_basin_volumes_Å3": {"Au": 26.0, "Se": 14.0, "Cl": 27.8}}, "ground_state": {"method": "r²SCAN+rVV10", "program": "our DFT code", "energy_above_hull_meV_per_atom": 71, "magnetic_order": "none"}, "notes_on_the_results": {"notes": ["The remaining notes are on the crystal's structure and ground state.", "The crystal's relaxation moved far from the starting structure."]}, "run_times": {"this_property": ["Our DFT code, r²SCAN+rVV10 single point with Bader charges (18 atoms, 90 k-points): 25 s on 16 vCPUs (Intel Xeon)."]}}